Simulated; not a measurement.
{"formula": "LiOsO3", "space_group": "R3c", "property": "Bader charges", "method": {"name": "r²SCAN, with Bader's analysis of the density", "program": "our DFT code", "known_error": "In our tests on over 100 crystals, our DFT code's and VASP's mean charges of an element differed by 0.01 e in the median, and by about 0.3 e at most, in perchlorates, where our DFT code's match a calculation with all the electrons."}, "notes": ["A Bader charge is not an oxidation state: in a salt it's usually smaller, and in an alloy it also counts how the atoms share the space.", "Our own script averages the atoms' charges, and gives any maximum of the density on a bond between two like atoms of a non-metal or metalloid to those atoms.", "The values leave out spin–orbit coupling.", "The remaining notes are on the crystal's structure and ground state.", "With spin–orbit coupling a gap in r²SCAN is usually too narrow, so it needn't be nearer the real one than the gap without.", "The magnetic orders were compared without spin–orbit coupling, which is strong on Os, and can change which is lowest.", "r²SCAN can choose the wrong magnetic order, or give one to a crystal that really has none."], "caution": "The crystal's structure or ground state is in some doubt; see the notes after the results.", "structure": {"cell": {"a": 5.043, "c": 13.32}, "sites": [["Li", "6a", 0, 0, 0], ["Os", "6a", 0, 0, 0.2147], ["O", "18b", 0.0393, 0.3379, 0.2949]], "relaxed_in": "r²SCAN", "starting_structure": "a calculated one from the Materials Project"}, "values": {"mean_charges_e": {"Li": 0.9, "Os": 2.38, "O": -1.09}, "mean_basin_volumes_Å3": {"Li": 2.9, "Os": 10.6, "O": 11.8}}, "ground_state": {"method": "r²SCAN", "program": "our DFT code", "energy_above_hull_meV_per_atom": 0, "magnetic_order": "antiferromagnetic"}, "notes_on_the_results": {"notes": ["The remaining notes are on the crystal's structure and ground state.", "Without a U, the gap in r²SCAN of a compound with moments on an open d shell can be several times too narrow."]}, "run_times": {"this_property": ["Our DFT code, r²SCAN single point with Bader charges (10 atoms, 432 k-points, spin-polarised): 50 s on 4 vCPUs (AMD EPYC)."]}}